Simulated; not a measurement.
{"formula": "Ba2MgAu3Ge4", "space_group": "P-4m2", "property": "electric field gradients and quadrupole couplings", "method": {"name": "r²SCAN", "program": "dft", "known_error": "These runs use's own PAW data, which differ from the ground state's."}, "notes": ["The gradients are for atoms at rest. Vzz is the tensor's principal value of largest size. A coupling is the size of eQVzz/h, for the isotope's tabulated quadrupole moment Q (Stone, IAEA, INDC(NDS)-0833, 2021). A site's number counts its element's sites in the structure's order.", "Spin–orbit coupling is left out, which can move the gradients at and beside Au. In our tests it moved some heavy elements' by next to nothing, and Bi's in Bi₂Se₃ by over half."], "caution": "Some of these results are doubtful; see the notes after them.", "structure": {"cell": {"a": 4.578, "c": 11.008}, "sites": [["Ba", "2g", 0, 0.5, 0.2554], ["Mg", "1a", 0, 0, 0], ["Au", "1b", 0.5, 0.5, 0], ["Au", "2g", 0, 0.5, 0.6219], ["Ge", "1c", 0.5, 0.5, 0.5], ["Ge", "1d", 0, 0, 0.5], ["Ge", "2g", 0, 0.5, 0.8627]], "relaxed_in": "r²SCAN", "starting_structure": "a calculated one from the Alexandria database"}, "values": {"sites": {"Ba": {"Vzz_1e21_V_per_m2": 5.33, "asymmetry": 0.19, "isotope": "137Ba", "quadrupole_coupling_size_MHz": 30.4, "highest_NQR_line_MHz": 15.3}, "Mg": {"Vzz_1e21_V_per_m2": -0.72, "asymmetry": 0.0, "isotope": "25Mg", "quadrupole_coupling_size_MHz": 3.47, "highest_NQR_line_MHz": 1.04}, "Au1": {"Vzz_1e21_V_per_m2": -3.06, "asymmetry": 0.0, "Vzz_axis": "along c", "isotope": "197Au", "quadrupole_coupling_size_MHz": 40.4, "highest_NQR_line_MHz": 20.2}, "Au2": {"Vzz_1e21_V_per_m2": -6.09, "asymmetry": 0.02, "Vzz_axis": "along c (towards a neighbouring Ge)", "isotope": "197Au", "quadrupole_coupling_size_MHz": 80.6, "highest_NQR_line_MHz": 40.3}, "Ge1": {"Vzz_1e21_V_per_m2": -8.25, "asymmetry": 0.0, "isotope": "73Ge", "quadrupole_coupling_size_MHz": 39.1, "highest_NQR_line_MHz": 6.52}, "Ge2": {"Vzz_1e21_V_per_m2": -9.05, "asymmetry": 0.0, "isotope": "73Ge", "quadrupole_coupling_size_MHz": 42.9, "highest_NQR_line_MHz": 7.15}, "Ge3": {"Vzz_1e21_V_per_m2": -9.23, "asymmetry": 0.08, "isotope": "73Ge", "quadrupole_coupling_size_MHz": 43.7, "highest_NQR_line_MHz": 7.29}}}, "ground_state": {"method": "r²SCAN", "program": "dft", "energy_above_hull_meV_per_atom": 44, "magnetic_order": "none"}, "notes_on_the_results": {"notes": ["By Löwdin's projections in the DFT code, Au1's d orbitals hold 9.64 electrons, and dxy + dx²−y² − (dxz + dyz)/2 − dz² is +0.02, with z along the axis of Vzz; Au2's d orbitals hold 9.53 electrons, and dxy + dx²−y² − (dxz + dyz)/2 − dz² is −0.02, with z along the axis of Vzz. These counts move charge from anions to cations, so they compare only between sites with like neighbours, and to about 0.03 electron. A positive imbalance makes Vzz more positive, but uneven p orbitals, which aren't counted, often outweigh it.", "The gradient at Au1 and Au2 is less sure than the known error says. Those of linear gold(I) were 11 to 38% too small, and those of square-planar gold(III) up to 1.9 mm/s off, most of all where the measured one is near zero.", "At Ba, Mg, Ge1, Ge2 and Ge3, a coarser mesh of k-points may change the gradient by up to a quarter, or by 0.04 × 10²¹ V/m² where it is small."]}, "run_times": {"this_property": ["r²SCAN single point with electric field gradients (10 atoms, 1,620 k-points): 3.5 min on 4 vCPUs (Intel Xeon).", "r²SCAN single point with electric field gradients on a coarser k-mesh as a check (10 atoms, 784 k-points): 41 s on 4 vCPUs (Intel Xeon).", "r²SCAN single point (10 atoms, 384 k-points): 40 s on 4 vCPUs (AMD EPYC).", "Together these used 19 vCPU-minutes."]}}